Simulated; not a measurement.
{"formula": "TaCoB4", "space_group": "P6/mmm", "property": "relaxed structure and formation energy", "method": {"name": "r²SCAN", "program": "dft", "known_error": "On alloys and other crystals with few anions or none in our tests, it missed measured formation enthalpies by 0.05 eV per atom and volumes by 1.5% on average. Its competing phases and elements may have used any of our builds. Put on one zero, their energies agreed within 0.13 meV per atom in nine of ten, but about one magnetic run in fifty ended in another state."}, "notes": ["A learned potential took the relaxation's first steps, and DFT finished it. No distortion of lower symmetry was looked for, except any that an order of spins or orbitals brings, so the crystal may be unstable against one.", "The values with spin–orbit coupling rest on a further run, with no atom moved. All the others leave it out.", "The hull is built from a list of measured and predicted phases of these elements, in the same method. Most of those were relaxed by a learned potential and then loosely by DFT, which in a few left the potential's cell as it was.", "In our tests the cohesive energies of 22 transition metals missed by 0.4 eV per atom on average, and a compound carries its elements' errors in proportion.", "The states at the Fermi level are averaged over about 0.1 eV.", "The formation energy is relative to bcc Ta, ferromagnetic fcc Co (lower in r²SCAN than its usual form) and α-rhombohedral B.", "Our list of phases has no other structure of this formula, so none was compared.", "r²SCAN puts the magnetic metals Cr, Fe and Co too low in energy beside many of their compounds, so one that has been made can seem unstable, most of all where that element is among its competing phases. In our tests, the formation energies of CoSb, Co₂P, Zr₂Co, HfCo₂, FeGe, FeSi and Cr₃Si lay about 0.1 to 0.2 eV per atom above measured ones, but those of Pt's alloys with Cr or Fe (CrPt₃, FePt, FePt₃ and Fe₃Pt) lay about as far below."], "values": {"formation_energy_eV_per_atom": -0.363, "energy_above_hull_meV_per_atom": 135, "cohesive_energy_eV_per_atom": 6.6, "band_gap_eV": 0.0, "states_at_fermi_level_per_eV_per_atom": 0.17, "unenhanced_sommerfeld_coefficient_mJ_per_K2_per_mol_of_atoms": 0.4, "density_g_per_cm3": 9.68, "volume_Å3_per_atom": 8.09, "magnetic_order": "none", "formation_energy_with_spin_orbit_eV_per_atom": -0.36, "band_gap_with_spin_orbit_eV": 0.0, "states_at_fermi_level_with_spin_orbit_per_eV_per_atom": 0.17, "dimensions_of_bonding": 3, "is_polar": false, "nearest_neighbours_Å": {"B–B": 1.77, "Co–B": 2.23, "Ta–B": 2.41}, "neighbours": {"Ta": "12 B at 2.41 Å, 2 Co at 2.97 Å and 6 Ta at 3.07 Å", "Co": "12 B at 2.23 Å and 2 Ta at 2.97 Å", "B": "3 B at 1.77 Å, 3 Co at 2.23 Å and 3 Ta at 2.41 Å"}, "shortest_distances_of_other_pairs_Å": {"Co–Co": 3.07}, "lowest_mixture_of_other_formulas": [{"formula": "Ta5B12", "space_group": "R-3m", "share_of_atoms": 0.567, "formation_energy_eV_per_atom": -0.711, "structure_is_from": "our own calculations"}, {"formula": "CoB", "space_group": "Pnma", "share_of_atoms": 0.333, "formation_energy_eV_per_atom": -0.287, "structure_is_from": "the Materials Project"}, {"formula": "B", "share_of_atoms": 0.1}], "energy_above_that_mixture_meV_per_atom": 135}, "structure": {"cell": {"a": 3.074, "c": 5.935}, "sites": [["Ta", "1a", 0, 0, 0], ["Co", "1b", 0, 0, 0.5], ["B", "4h", "1/3", "2/3", 0.2738]], "relaxed_in": "r²SCAN", "before_relaxation": {"source": "a calculated one from the Open Quantum Materials Database", "space_group": "P6/mmm", "cell": {"a": 3.089, "c": 5.926}, "sites": [["Ta", "1a", 0, 0, 0], ["Co", "1b", 0, 0, 0.5], ["B", "4h", "1/3", "2/3", 0.2742]]}}, "notes_on_the_results": {"notes": ["No lower state came from starting with parallel or opposed spins.", "It has no gap, as the valence and conduction bands overlap, by at least 0.66 eV.", "With spin–orbit coupling it has no gap, as the valence and conduction bands overlap by at least 0.60 eV. Without it there is none, as they overlap by at least 0.66 eV. The two overlaps come from different k-points, so a change in them needn't all be the coupling's."]}, "run_times": {"relaxation_and_ground_state": ["The learned potential PET-OMat, first guess at the structure, which DFT may not use (6 atoms): 7 s on 4 vCPUs (Intel Xeon).", "r²SCAN single point, 9 runs: from 6 s (6 atoms, 256 k-points, spin-polarised) to 26 s (12 atoms, 432 k-points, spin-polarised, light settings) on 4 vCPUs (AMD EPYC), summing to 1.8 min.", "r²SCAN relaxation (6 atoms, 864 k-points, 6 steps): 8 s on 4 vCPUs (AMD EPYC).", "r²SCAN single point with band energies, 3 runs (6 atoms, 1,183 k-points): from 5 s (bands at 22 k-points) to 8 s (bands at 308 k-points) on 4 vCPUs (AMD EPYC), summing to 19 s.", "r²SCAN single point with band energies (6 atoms, 1,183 k-points, bands at 994 k-points): 8 s on 16 vCPUs (AMD EPYC).", "r²SCAN single point with density of states (6 atoms, 500 k-points, 4,000-point k-mesh for the density of states): 7 s on 4 vCPUs (AMD EPYC).", "r²SCAN+SOC single point with density of states (6 atoms, 500 k-points, 4,000-point k-mesh for the density of states): 9 s on 16 vCPUs (AMD EPYC).", "r²SCAN+SOC single point with band energies (6 atoms, 500 k-points, bands at 11 k-points): 8 s on 4 vCPUs (AMD EPYC).", "Together these used 15 vCPU-minutes."]}}